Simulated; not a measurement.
{"material": "amorphous Ge₄₀Sb₁₃Se₂₄S₂₃", "family": "selector and phase-change alloys", "design": {"base": "Ge", "second": "Sb", "second_percent": 13, "third": "S", "third_percent": 23, "fourth": "Se", "fourth_percent": 24}, "nominal_atomic_percent": {"Ge": 40.0, "S": 23.0, "Sb": 13.0, "Se": 24.0}, "method": "One cell of this glass, which learned potentials quenched from the melt and DFT then relaxed. One cell's values scatter about the glass's. The melts were cooled under a load, which was chosen to bring six trial glasses near their measured densities. So fast a quench leaves more disorder than a real glass has, and the composition may really crystallise or unmix. VASP then calculated the cells in r²SCAN+rVV10 at one k-point, without spin. A cell counts as relaxed if no force is over 0.15 eV/Å. A learned potential proposes how the ions follow a strain or a field, and directions in which it slides are pinned. That can leave one cell's modulus a fifth too high. The moduli are Voigt's averages, an upper bound. Neighbours are counted within 0.4 Å of the sum of their covalent radii but not across four-membered rings, and their means are over the atoms. The mean bond length averages each kind of bond's median. The formation energy is from the elements' crystals and molecules, whose runs had their own cutoff and k-meshes, with no correction. The electrons' responses are plain r²SCAN's. The spectrum is of independent electrons on a finer mesh, with the empty bands raised by HSE06's shift. Tauc's line is fitted where α is 100,000 to 400,000 per cm. The index is at 1550 nm, from that spectrum alone. The index leaves out the defects' absorption, below the Tauc gap or under 0.25 eV in r²SCAN. A nearly gapless cell's index can be a fifth from the others'.", "check_against_measurements": {"summary": "Against measurements on chalcogenide films and glasses, this method's mean error, and its root-mean-square error in a change, were: density 3% low and 4% (32 cases, and 1 with no value); Young's modulus 14% low and 20% (32 cases); index 7% high and 11% (18 cases); dielectric constant κ 4% high and 24% (8 cases, and 2 with no value); Tauc gap 22% low and 29% (27 cases). Over amorphous materials of all sorts, they were 1% high and 2% for 50 bond lengths, and 1% high and 13% for 53 coordination numbers. Between like materials the Tauc gap did no better than predicting no change. There were too few cases to judge dielectric constant κ. No formation energy or thermal conductivity was compared.", "properties": {"density": {"bar": "met", "least_change_taken_as_resolved": "10%"}, "Young's modulus": {"bar": "missed, with an error in a change of 20%, against a bar of 13% and 44% for predicting no change", "least_change_taken_as_resolved": "22%"}, "refractive index": {"bar": "missed, with an error in a change of 11%, against a bar of 3.5% and 22% for predicting no change", "least_change_taken_as_resolved": "13%"}, "mean bond length": {"bar": "missed, with an error in a change of 2.7% among films, against a bar of 2% and 22% for predicting no change", "least_change_taken_as_resolved": "4%"}, "mean coordination number": {"bar": "missed, with an error in a change of 13% (15% among films), against a bar of 10% and 69% for predicting no change", "least_change_taken_as_resolved": "17%"}}, "failed": {"Tauc gap, between like materials": "an error in a change of 29%, against a bar of 9% and 24% for predicting no change"}}, "atoms_in_the_cell": {"Ge": 40, "S": 23, "Sb": 14, "Se": 24}, "density_g_per_cm3": 4.509, "youngs_modulus_gpa": 25.943, "mean_coordination": 2.95, "mean_bond_length_angstrom": 2.499, "formation_energy_ev_per_atom": -0.109, "static_dielectric_constant": 20.722, "refractive_index": 3.581, "tauc_gap_ev": 0.818, "bulk_modulus_gpa": 22.051, "shear_modulus_gpa": 9.948, "electronic_dielectric_constant": 11.248, "hse06_gap_between_levels_at_gamma_ev": 0.911, "failures": [], "structure_from_the_learned_potential": {"cubic_cell_side_angstrom": 13.884, "positions_angstrom": {"Ge": [[9.696, 10.943, 2.853], [13.738, 1.72, 5.226], [8.859, 10.334, 7.212], [2.329, 0.572, 2.401], [4.134, 4.317, 12.861], [7.018, 1.247, 8.987], [5.912, 3.767, 11.162], [11.375, 3.32, 7.673], [5.377, 13.664, 11.59], [0.453, 7.417, 13.387], [4.858, 1.934, 4.351], [2.339, 11.933, 1.739], [1.944, 8.934, 12.099], [12.848, 12.695, 3.115], [10.312, 0.511, 5.587], [1.021, 12.326, 12.287], [5.417, 10.995, 9.271], [11.833, 6.079, 1.893], [3.16, 2.983, 5.899], [2.752, 5.977, 10.096], [2.179, 3.159, 1.613], [10.892, 12.764, 1.625], [1.972, 4.18, 11.671], [11.461, 6.689, 6.207], [7.762, 0.009, 3.13], [13.6, 8.282, 3.999], [0.767, 5.803, 6.711], [5.533, 2.263, 1.962], [10.192, 9.726, 5.126], [2.562, 9.19, 7.033], [12.857, 10.815, 12.693], [6.852, 10.106, 1.038], [6.866, 6.003, 7.16], [8.998, 5.181, 9.654], [4.118, 11.77, 5.558], [8.032, 8.105, 7.942], [8.213, 12.743, 9.31], [0.395, 1.253, 7.665], [7.955, 9.402, 11.579], [4.716, 5.539, 8.53]], "S": [[3.424, 0.179, 4.369], [5.008, 3.367, 9.153], [7.26, 3.668, 1.639], [12.55, 9.953, 10.617], [7.248, 5.587, 11.017], [6.446, 8.675, 13.106], [8.246, 4.301, 7.735], [1.525, 7.701, 5.38], [12.673, 6.04, 4.046], [1.877, 1.998, 11.04], [9.546, 6.059, 2.255], [0.366, 11.056, 2.435], [6.893, 11.738, 11.073], [9.904, 11.217, 9.016], [0.06, 0.799, 3.033], [7.87, 11.818, 3.88], [10.504, 3.874, 10.594], [5.075, 13.846, 9.31], [9.199, 9.636, 1.15], [3.912, 4.471, 2.623], [3.61, 7.462, 11.595], [13.622, 3.281, 8.287], [6.269, 0.129, 1.51]], "Sb": [[8.769, 6.066, 13.724], [12.032, 0.817, 11.432], [0.599, 1.021, 12.922], [4.3, 8.511, 3.544], [3.217, 11.131, 13.193], [13.398, 5.316, 12.0], [8.386, 4.174, 3.794], [12.217, 8.559, 0.666], [12.534, 3.884, 0.465], [0.934, 9.71, 9.672], [4.216, 6.216, 0.907], [9.959, 3.423, 13.047], [12.914, 13.208, 9.009], [10.73, 12.444, 12.788]], "Se": [[0.746, 6.816, 9.105], [9.949, 7.296, 9.157], [1.819, 11.337, 6.144], [6.714, 8.331, 2.794], [7.075, 1.312, 5.085], [9.838, 0.898, 2.345], [12.109, 12.603, 5.369], [3.356, 5.301, 6.538], [10.759, 7.436, 12.67], [4.909, 9.063, 6.004], [1.285, 3.532, 4.503], [1.668, 6.665, 1.397], [6.33, 5.357, 4.877], [11.591, 2.698, 5.033], [1.585, 12.382, 9.971], [4.218, 11.13, 3.058], [12.341, 9.13, 6.106], [4.097, 2.152, 0.016], [7.213, 1.761, 11.519], [6.398, 8.616, 9.66], [10.717, 0.896, 8.076], [6.943, 11.813, 7.331], [9.358, 7.457, 5.185], [2.77, 1.392, 7.612]]}}, "structure_relaxed_by_dft": {"cubic_cell_side_angstrom": 13.868, "positions_angstrom": {"Ge": [[9.747, 10.803, 2.905], [13.757, 1.678, 5.101], [8.695, 10.353, 7.234], [2.281, 0.886, 2.117], [4.303, 4.231, 12.979], [6.808, 1.154, 8.964], [5.954, 3.769, 11.156], [11.338, 3.247, 7.588], [5.606, 13.757, 11.942], [0.381, 7.357, 13.481], [4.767, 2.25, 3.904], [2.519, 12.194, 1.614], [1.808, 9.03, 12.237], [13.016, 12.59, 3.033], [10.365, 0.381, 5.465], [1.122, 12.416, 12.18], [5.381, 10.959, 9.535], [11.808, 6.085, 1.997], [3.314, 2.929, 6.046], [2.745, 6.057, 10.264], [1.978, 3.972, 2.064], [11.036, 12.537, 1.58], [2.11, 4.189, 11.807], [11.125, 6.6, 6.239], [7.937, 13.763, 2.893], [13.449, 8.456, 4.23], [0.674, 5.907, 6.882], [5.702, 1.81, 1.569], [10.109, 9.71, 5.209], [2.677, 9.333, 7.055], [13.151, 10.7, 12.626], [6.784, 10.001, 0.982], [6.797, 5.855, 7.21], [9.042, 5.125, 9.632], [3.94, 12.366, 5.489], [7.94, 8.028, 7.83], [8.148, 12.733, 9.386], [0.355, 1.157, 7.632], [8.108, 9.294, 11.415], [4.617, 5.556, 8.616]], "S": [[3.197, 0.482, 4.238], [4.89, 3.345, 9.217], [7.352, 3.464, 1.565], [12.549, 9.955, 10.536], [7.298, 5.606, 10.962], [6.638, 8.568, 13.021], [8.214, 4.182, 7.764], [1.407, 7.804, 5.568], [12.681, 6.174, 4.107], [1.875, 2.093, 10.985], [9.562, 5.912, 2.275], [0.633, 11.076, 2.244], [7.047, 11.623, 11.184], [9.839, 11.22, 8.97], [13.86, 0.832, 2.869], [7.928, 11.776, 3.858], [10.607, 3.918, 10.623], [4.953, 13.798, 9.718], [9.057, 9.364, 1.385], [4.05, 4.841, 2.673], [3.576, 7.641, 11.632], [13.566, 3.187, 8.235], [6.701, 13.685, 1.059]], "Sb": [[8.784, 5.902, 13.797], [11.936, 0.684, 11.368], [0.54, 1.08, 12.789], [3.918, 8.952, 3.633], [3.328, 11.194, 13.102], [13.468, 5.146, 12.168], [8.178, 3.766, 3.876], [12.068, 8.46, 0.728], [12.497, 3.837, 0.688], [0.949, 9.707, 9.669], [4.323, 6.463, 0.801], [10.024, 3.32, 13.054], [12.818, 13.073, 8.881], [10.875, 12.183, 12.761]], "Se": [[0.708, 6.84, 9.269], [9.931, 7.258, 9.012], [1.77, 11.373, 6.005], [6.116, 8.081, 2.552], [7.032, 1.313, 4.677], [10.084, 0.748, 2.296], [12.284, 12.518, 5.305], [3.159, 5.378, 6.716], [10.712, 7.343, 12.669], [4.962, 9.086, 5.955], [1.31, 3.617, 4.615], [1.669, 6.716, 1.534], [6.257, 5.252, 4.941], [11.56, 2.676, 4.976], [1.55, 12.437, 9.832], [4.402, 11.498, 3.074], [12.114, 9.024, 6.395], [4.262, 1.878, 13.498], [7.381, 1.829, 11.4], [6.376, 8.549, 9.614], [10.624, 0.852, 7.98], [6.77, 11.798, 7.446], [9.135, 7.538, 5.034], [2.684, 1.151, 7.633]]}}, "run_times": ["melt and quench on a learned NEP in LAMMPS, and an anneal on PET-MAD-S 1.6, 6 runs (95 to 101 atoms): 1,020 to 1,304 s each on 4 vCPUs (AMD EPYC).", "r²SCAN+rVV10 relaxation in VASP, 6 runs (95 to 101 atoms): 513 to 1,208 s each on 16 vCPUs (AMD EPYC, Intel Xeon).", "r²SCAN response to a field in VASP, 4 runs (95 to 101 atoms): 1,615 to 3,167 s each on 16 vCPUs (AMD EPYC, Intel Xeon).", "r²SCAN+rVV10 force constants in VASP, 4 runs (95 to 101 atoms): 500 to 714 s each on 16 vCPUs (AMD EPYC, Intel Xeon).", "r²SCAN+rVV10 elastic constants in VASP, 6 runs (95 to 101 atoms): 647 to 1,657 s each on 16 vCPUs (AMD EPYC, Intel Xeon).", "HSE06 levels in VASP, 4 runs (95 to 101 atoms): 109 to 206 s each on 16 vCPUs (AMD EPYC, Intel Xeon).", "r²SCAN optical spectrum in VASP, 4 runs (95 to 101 atoms): 480 to 789 s each on 16 vCPUs (AMD EPYC)."]}